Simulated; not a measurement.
{"formula": "Sr3NiAg", "space_group": "C2/m", "property": "magnetic ground state among collinear orders", "method": {"name": "r²SCAN", "program": "dft", "known_error": "On metals of V to Ni other than oxides and halides in our tests, it told rightly whether a magnet has a net moment or is an antiferromagnet in 82 of 96, made strong magnets' net moments 14% too large on average, and gave moments to 13 of 22 that have no magnetic order. Its competing phases and elements may have used any of our builds. Put on one zero, their energies agreed within 0.13 meV per atom in nine of ten, but about one magnetic run in fifty ended in another state."}, "notes": ["The moments are spins alone, and a site's is that within a sphere whose radius is about 0.4 of its atom's shortest bond.", "The polarisation is averaged over about 0.1 eV.", "Moments that are too large can reverse the polarisation's sign, as they do in iron.", "In our tests r²SCAN made most magnetic metals' net moments too large, a few by over half. A weak moment can be several times too large, and even a large one may not be real."], "caution": "Some of these results are doubtful; see the notes after them.", "structure": {"cell": {"a": 18.255, "b": 4.177, "c": 9.503, "beta": 100.22}, "sites": [["Sr", "4i", 0.0624, 0, 0.3357], ["Sr", "4i", 0.2227, 0, 0.7086], ["Sr", "4i", 0.394, 0, 0.0419], ["Ni", "4i", 0.2352, 0, 0.0307], ["Ag", "4i", 0.4297, 0, 0.3986]], "relaxed_in": "r²SCAN", "starting_structure": "a calculated one from the Alexandria database"}, "values": {"magnetic_order": "ferromagnetic", "kind_of_order_is_decided_in_this_method": false, "net_moment_μB_per_formula_unit": 0.31, "magnetisation_T": 0.02, "site_moments_μB": {"Ni": 0.32}, "spin_polarisation_at_fermi_level_percent": 9, "list_of_orders": [{"order": "parallel spins", "energy_meV_per_magnetic_atom": 0}, {"order": "spins opposed in none of the Ni–Ni pairs at 8.51 Å and all at 9.09 Å", "energy_meV_per_magnetic_atom": 1.9}, {"order": "spins opposed in all of the Ni–Ni pairs at 8.51 Å and all at 9.09 Å", "energy_meV_per_magnetic_atom": 4.5}, {"order": "spins opposed in all of the Ni–Ni pairs at 8.51 Å and none at 9.09 Å", "energy_meV_per_magnetic_atom": 8.2}]}, "ground_state": {"method": "r²SCAN", "program": "dft", "energy_above_hull_meV_per_atom": 48}, "notes_on_the_results": {"notes": ["By their coarse meshes of k-points, the list's energies can be several meV off.", "The crystal's relaxation moved far from the starting structure.", "The magnetic order is undecided, since the lowest states are too close to rank with confidence. One of them has opposed spins and no net moment, and the values are for another. DFT often gives a metal weak moments that the real one lacks, so this one's may not be real.", "This is the lowest state found from 17 collinear starts. The list's distances and energies, per Ni, are from rougher runs with fewer k-points, on the structure relaxed from parallel spins. With the two compared states relaxed and with the full k-points, the best other state lies 1.2 meV per Ni higher. The list leaves out the state without moments, which lies at +22."]}}